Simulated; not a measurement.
{"formula": "Ca2IrAl", "space_group": "R3m", "property": "relaxed structure and formation energy", "method": {"name": "r²SCAN+rVV10", "program": "our DFT code", "known_error": "On layered crystals in our tests, it missed measured formation enthalpies by 0.08 eV per atom and volumes by 1.9% on average. Its competing phases and elements may have used any of our builds. Put on one zero, their energies agreed within 0.13 meV per atom in nine of ten, but about one magnetic run in fifty ended in another state."}, "notes": ["A learned potential took the relaxation's first steps, and DFT finished it. No distortion of lower symmetry was looked for, except any that an order of spins or orbitals brings, so the crystal may be unstable against one.", "The values with spin–orbit coupling rest on a further run, with no atom moved. All the others leave it out. In our tests on six compounds, our DFT code and VASP differed by 0.01 eV per atom on average in the coupling's effect on the formation energy.", "The hull is built from a list of measured and predicted phases of these elements, in the same method. Most of those were relaxed by a learned potential and then loosely by DFT, which in a few left the potential's cell as it was.", "In our tests the cohesive energies of 22 transition metals missed by 0.4 eV per atom on average, and a compound carries its elements' errors in proportion.", "The states at the Fermi level are averaged over about 0.1 eV.", "A label such as Ca1 counts that element's sites, in the structure's order.", "The formation energy is relative to fcc Ca, fcc Ir and fcc Al.", "Our list of phases has no other structure of this formula, so none was compared."], "values": {"formation_energy_eV_per_atom": -0.479, "energy_above_hull_meV_per_atom": 55, "cohesive_energy_eV_per_atom": 4.42, "band_gap_eV": 0.0, "states_at_fermi_level_per_eV_per_atom": 0.59, "unenhanced_sommerfeld_coefficient_mJ_per_K2_per_mol_of_atoms": 1.4, "density_g_per_cm3": 4.38, "volume_Å3_per_atom": 28.35, "magnetic_order": "none", "formation_energy_with_spin_orbit_eV_per_atom": -0.465, "band_gap_with_spin_orbit_eV": 0.0, "states_at_fermi_level_with_spin_orbit_per_eV_per_atom": 0.58, "dimensions_of_bonding": 2, "is_polar": true, "nearest_neighbours_Å": {"Ir–Al": 2.43, "Ca–Ir": 3.11, "Ca–Al": 3.12}, "neighbours": {"Ca1": "3 Ir at 3.11 Å and 3 Al at 3.12 Å", "Ca2": "3 Al at 3.12 Å and 3 Ir at 3.13 Å", "Ir": "3 Al at 2.43 Å and 6 Ca (3 at 3.11 and 3 at 3.13 Å)", "Al": "3 Ir at 2.43 Å and 6 Ca at 3.12 Å"}, "shortest_distances_of_other_pairs_Å": {"Ca–Ca": 3.93}, "lowest_mixture_of_other_formulas": [{"formula": "Ca6Ir5Al7", "space_group": "P6_3/mcm", "share_of_atoms": 0.5, "formation_energy_eV_per_atom": -0.693, "structure_is_by_analogy": true}, {"formula": "Ca5Ir", "space_group": "Pnma", "share_of_atoms": 0.333, "formation_energy_eV_per_atom": -0.209, "structure_is_from": "the Materials Project"}, {"formula": "CaIrAl", "space_group": "P4/nmm", "share_of_atoms": 0.167, "formation_energy_eV_per_atom": -0.709, "structure_is_from": "our own calculations"}], "energy_above_that_mixture_meV_per_atom": 55}, "structure": {"cell": {"a": 4.201, "c": 22.257}, "sites": [["Ca", "3a", 0, 0, 0], ["Ca", "3a", 0, 0, 0.1764], ["Ir", "3a", 0, 0, 0.4211], ["Al", "3a", 0, 0, 0.755]], "relaxed_in": "r²SCAN+rVV10", "before_relaxation": {"source": "a calculated one from the Alexandria database", "space_group": "R3m", "cell": {"a": 4.244, "c": 22.175}, "sites": [["Ca", "3a", 0, 0, 0], ["Ca", "3a", 0, 0, 0.1766], ["Ir", "3a", 0, 0, 0.4211], ["Al", "3a", 0, 0, 0.7551]]}}, "notes_on_the_results": {"notes": ["The strongest bonds, judged by their lengths, form layers, and the shortest contact between those is Ca–Ca at 4.25 Å.", "No moments survive from a start with parallel spins."]}, "run_times": {"relaxation_and_ground_state": ["The learned potential PET-MAD, first guess at the structure, which DFT may not use (4 atoms): 12 s on 4 vCPUs (AMD EPYC).", "Our DFT code, r²SCAN+rVV10 single point, 3 runs (4 atoms): from 7 s (338 k-points, light settings) to 15 s (100 k-points, spin-polarised) on 4 vCPUs (AMD EPYC), summing to 34 s.", "Our DFT code, r²SCAN+rVV10 relaxation (4 atoms, 392 k-points, 7 steps): 18 s on 4 vCPUs (AMD EPYC).", "Our DFT code, r²SCAN+rVV10 relaxation (4 atoms, 2,048 k-points, 6 steps): 15 s on 16 vCPUs (AMD EPYC).", "Our DFT code, r²SCAN+rVV10 single point with band energies (4 atoms, 400 k-points, bands at 213 k-points): 18 s on 4 vCPUs (AMD EPYC).", "Our DFT code, r²SCAN+rVV10 single point with density of states (4 atoms, 1,372 k-points): 20 s on 4 vCPUs (AMD EPYC).", "Our DFT code, r²SCAN+rVV10+SOC single point with density of states (4 atoms, 1,372 k-points): 17 s on 16 vCPUs (AMD EPYC).", "Together these used 15 vCPU-minutes."]}}